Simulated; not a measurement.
{"formula": "YbAsS", "space_group": "Pnma", "property": "Bader charges", "method": {"name": "r²SCAN, with Bader's analysis of the density", "program": "our DFT code", "known_error": "In our tests on over 100 crystals, our DFT code's and VASP's mean charges of an element differed by 0.01 e in the median, and by about 0.3 e at most, in perchlorates, where our DFT code's match a calculation with all the electrons."}, "notes": ["A Bader charge is not an oxidation state: in a salt it's usually smaller, and in an alloy it also counts how the atoms share the space.", "Our own script averages the atoms' charges, and gives any maximum of the density on a bond between two like atoms of a non-metal or metalloid to those atoms.", "Electrons between the atoms, as in an electride, count as an atom's unless the density has a maximum there.", "The values leave out spin–orbit coupling.", "The remaining notes are on the crystal's structure and ground state.", "r²SCAN binds trivalent Yb too weakly, by about 0.6 eV for each Yb atom beyond its usual error, and divalent YbCl₂ by 0.4, in our tests against measurement. It also puts Yb's filled 4f levels too high, which narrows the gap of a compound of divalent Yb or closes it.", "r²SCAN can give a metal moments that are too large, or that the real one lacks, and can choose the wrong order."], "caution": "The crystal's structure or ground state is in some doubt; see the notes after the results.", "structure": {"cell": {"a": 17.472, "b": 3.79, "c": 3.913}, "sites": [["Yb", "4c", 0.1575, 0.25, 0.2809], ["As", "4c", 0.006, 0.25, 0.698], ["S", "4c", 0.3169, 0.25, 0.287]], "relaxed_in": "r²SCAN", "starting_structure": "a calculated one from the Materials Project"}, "values": {"mean_charges_e": {"Yb": 1.72, "As": -0.35, "S": -1.37}, "mean_basin_volumes_Å3": {"Yb": 15.0, "As": 23.9, "S": 25.9}}, "ground_state": {"method": "r²SCAN", "program": "our DFT code", "energy_above_hull_meV_per_atom": 103, "magnetic_order": "antiferromagnetic", "kind_of_order_is_decided_in_this_method": false}, "notes_on_the_results": {"notes": ["The remaining notes are on the crystal's structure and ground state.", "The magnetic order is undecided, since the lowest states are too close to rank with confidence.", "With an open 4f shell on Yb, the crystal may really have a gap: in our tests r²SCAN left none in NaYbS₂, to which HSE06 gave 2.2 eV."]}, "run_times": {"this_property": ["Our DFT code, r²SCAN single point with Bader charges (12 atoms, 324 k-points, spin-polarised): 9.2 min on 16 vCPUs (AMD EPYC)."]}}